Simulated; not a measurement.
{"formula": "FrMnF4·2H2O", "space_group": "C2/c", "property": "Bader charges", "method": {"name": "r²SCAN+U (U = 1.7 eV on Mn), with Bader's analysis of the density", "program": "our DFT code", "known_error": "In our tests on over 100 crystals, our DFT code's and VASP's mean charges of an element differed by 0.01 e in the median, and by about 0.3 e at most, in perchlorates, where our DFT code's match a calculation with all the electrons."}, "notes": ["A Bader charge is not an oxidation state: in a salt it's usually smaller, and in an alloy it also counts how the atoms share the space.", "Our own script averages the atoms' charges, and gives any maximum of the density on a bond between two like atoms of a non-metal or metalloid to those atoms.", "The values leave out spin–orbit coupling.", "The remaining notes are on the crystal's structure and ground state.", "Nearly all the compounds of Fr from which the hull is built are copies of like elements' compounds, so a missing competing phase is likelier than usual.", "In our tests on five chlorides and bromides, the gap in r²SCAN with a U was up to 1.5 eV too narrow. We have tested no fluoride, whose gap may be several eV too narrow.", "r²SCAN+U can choose the wrong magnetic order, or give one to a crystal that really has none."], "caution": "The crystal's structure or ground state is in some doubt; see the notes after the results.", "structure": {"cell": {"a": 11.922, "b": 6.756, "c": 9.372, "beta": 122.12}, "sites": [["Fr", "4e", 0, 0.2227, 0.25], ["Mn", "4c", 0.25, 0.25, 0], ["O", "8f", 0.1303, 0.351, 0.733], ["H", "8f", 0.0493, 0.2813, 0.6508], ["H", "8f", 0.1707, 0.4047, 0.6735], ["F", "8f", 0.0948, 0.1683, 0.9836], ["F", "8f", 0.2295, 0.4973, 0.5625]], "relaxed_in": "r²SCAN+U (U = 1.7 eV on Mn)", "starting_structure": "a guess, made by putting other elements into another crystal's structure, with its cell estimated from like compounds, by learned potentials and a fit to DFT's volumes"}, "values": {"mean_charges_e": {"Fr": 0.95, "Mn": 2.03, "O": -1.29, "H": 0.65, "F": -0.75}, "mean_basin_volumes_Å3": {"Fr": 40.1, "Mn": 7.8, "O": 18.6, "H": 1.7, "F": 16.2}}, "ground_state": {"method": "r²SCAN+U", "program": "our DFT code", "energy_above_hull_meV_per_atom": 0, "magnetic_order": "ferromagnetic", "kind_of_order_is_decided_in_this_method": false}, "notes_on_the_results": {"notes": ["The basins leave out 2% of the cell, where the density is under 0.001 electrons per bohr³.", "The remaining notes are on the crystal's structure and ground state.", "The magnetic order is undecided, since the lowest states are too close to rank with confidence.", "The gap depends on the order: in r²SCAN+U and on the same k-points, another state, with opposed spins and no net moment, has a gap that is 0.07 eV wider."]}, "run_times": {"this_property": ["Our DFT code, r²SCAN+U single point with Bader charges (24 atoms, 144 k-points, spin-polarised): 64 s on 16 vCPUs (Intel Xeon)."]}}